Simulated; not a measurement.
{"formula": "Mg2Pt4AlSi3", "space_group": "P-4m2", "property": "electric field gradients and quadrupole couplings", "method": {"name": "r²SCAN", "program": "dft", "known_error": "These runs use's own PAW data, which differ from the ground state's."}, "notes": ["The gradients are for atoms at rest. Vzz is the tensor's principal value of largest size. A coupling is the size of eQVzz/h, for the isotope's tabulated quadrupole moment Q (Stone, IAEA, INDC(NDS)-0833, 2021). A site's number counts its element's sites in the structure's order.", "Spin–orbit coupling is left out, which can move the gradients at and beside Pt. In our tests it moved some heavy elements' by next to nothing, and Bi's in Bi₂Se₃ by over half."], "caution": "Some of these results are doubtful; see the notes after them.", "structure": {"cell": {"a": 3.907, "c": 10.736}, "sites": [["Mg", "2g", 0, 0.5, 0.2582], ["Pt", "1a", 0, 0, 0], ["Pt", "1b", 0.5, 0.5, 0], ["Pt", "2g", 0, 0.5, 0.645], ["Al", "1c", 0.5, 0.5, 0.5], ["Si", "1d", 0, 0, 0.5], ["Si", "2g", 0, 0.5, 0.8621]], "relaxed_in": "r²SCAN", "starting_structure": "a calculated one from the Alexandria database"}, "values": {"sites": {"Mg": {"Vzz_1e21_V_per_m2": 1.38, "asymmetry": 0.28, "isotope": "25Mg", "quadrupole_coupling_size_MHz": 6.65, "highest_NQR_line_MHz": 1.96}, "Pt1": {"Vzz_1e21_V_per_m2": 3.62, "asymmetry": 0.0, "Vzz_axis": "along c"}, "Pt2": {"Vzz_1e21_V_per_m2": 5.39, "asymmetry": 0.0, "Vzz_axis": "along c"}, "Pt3": {"Vzz_1e21_V_per_m2": -18.4, "asymmetry": 0.77, "Vzz_axis": "along c (towards a neighbouring Si)"}, "Al": {"Vzz_1e21_V_per_m2": -1.21, "asymmetry": 0.0, "isotope": "27Al", "quadrupole_coupling_size_MHz": 4.28, "highest_NQR_line_MHz": 1.28}, "Si1": {"Vzz_1e21_V_per_m2": -0.17, "asymmetry": 0.0}, "Si2": {"Vzz_1e21_V_per_m2": -3.94, "asymmetry": 0.15}}}, "ground_state": {"method": "r²SCAN", "program": "dft", "energy_above_hull_meV_per_atom": 108, "magnetic_order": "none"}, "notes_on_the_results": {"notes": ["At Pt2, a coarser mesh of k-points changes the gradient by 7%.", "By Löwdin's projections in the DFT code, Pt1's d orbitals hold 9.00 electrons, and dxy + dx²−y² − (dxz + dyz)/2 − dz² is −0.08, with z along the axis of Vzz; Pt2's d orbitals hold 9.00 electrons, and dxy + dx²−y² − (dxz + dyz)/2 − dz² is −0.09, with z along the axis of Vzz; Pt3's d orbitals hold 9.10 electrons, and dxy + dx²−y² − (dxz + dyz)/2 − dz² is +0.10, with z along the axis of Vzz. These counts move charge from anions to cations, so they compare only between sites with like neighbours, and to about 0.03 electron. A positive imbalance makes Vzz more positive, but uneven p orbitals, which aren't counted, often outweigh it.", "The gradient at Pt1, Pt2 and Pt3 is what is left of large parts that cancel.", "At Mg, Al, Si1 and Si2, a coarser mesh of k-points may change the gradient by up to a quarter, or by 0.04 × 10²¹ V/m² where it is small.", "We haven't compared a gradient at Pt1, Pt2 and Pt3 with measurement, so the known error doesn't cover it."]}, "run_times": {"this_property": ["r²SCAN single point with electric field gradients (10 atoms, 2,420 k-points): 84 s on 4 vCPUs (Intel Xeon).", "r²SCAN single point with electric field gradients on a coarser k-mesh as a check (10 atoms, 1,152 k-points): 2.3 min on 4 vCPUs (Intel Xeon).", "r²SCAN single point (10 atoms, 588 k-points): 34 s on 4 vCPUs (Intel Xeon).", "Together these used 17 vCPU-minutes."]}}